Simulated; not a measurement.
{"material": "amorphous Hf₉₄Mg₆ oxide", "family": "amorphous high-κ oxides", "design": {"base": "Hf", "second": "Mg", "second_percent": 6, "third": null, "third_percent": 0, "fourth": null, "fourth_percent": 0, "nitrogen": 0}, "nominal_atomic_percent": {"Hf": 31.97, "Mg": 2.04, "O": 65.99}, "method": "One cell of this glass, which learned potentials quenched from the melt and DFT then relaxed. One cell's values scatter about the glass's. Springs kept the hot anions from pairing. So fast a quench leaves more disorder than a real glass has, and the composition may really crystallise or unmix. VASP then calculated the cells in r²SCAN+rVV10 at one k-point, without spin. A cell counts as relaxed if no force is over 0.15 eV/Å. A learned potential proposes how the ions follow a strain or a field, and directions in which it slides are pinned. That can leave one cell's modulus a fifth too high. The moduli are Voigt's averages, an upper bound. Neighbours are counted within 1.32 times the cation's usual distance to its three nearest anions, and their means are over the cations. The mean bond length averages each kind of bond's median. The formation energy is from the elements' crystals and molecules, whose runs had their own cutoff and k-meshes, with no correction. The electrons' responses are plain r²SCAN's. The spectrum is of independent electrons on a finer mesh, with the empty bands raised by HSE06's shift. Tauc's line is fitted where α is 30,000 to 200,000 per cm, and no gap is given where it ends well below the cells' lowest transitions. The index is at 633 nm, from ε∞ in a finite field, with that spectrum's dispersion.", "check_against_measurements": {"summary": "Against measurements on dense films and bulk glasses of oxides and oxynitrides, this method's mean error, and its root-mean-square error in a change, were: density 1% low and 5% (45 cases); Young's modulus 18% low and 21% (29 cases); index 1% high and 3% (34 cases); dielectric constant κ 3% low and 37% (76 cases); Tauc gap 13% low and 23% (31 cases, and 1 with no value). Over amorphous materials of all sorts, they were 1% high and 2% for 50 bond lengths, and 1% high and 13% for 53 coordination numbers. No formation energy or thermal conductivity was compared.", "properties": {"density": {"bar": "met", "least_change_taken_as_resolved": "12%"}, "Young's modulus": {"bar": "missed, with an error in a change of 21% (23% among films), against a bar of 11% and 64% for predicting no change", "least_change_taken_as_resolved": "26%"}, "refractive index": {"bar": "missed, with an error in a change of 4.1% among films, against a bar of 3.5% and 19% for predicting no change", "least_change_taken_as_resolved": "7%"}, "dielectric constant κ": {"bar": "missed, with an error in a change of 37% (45% among films), against a bar of 15% and 90% for predicting no change", "least_change_taken_as_resolved": "57%"}, "Tauc gap": {"bar": "missed, with an error in a change of 23%, against a bar of 9% and 39% for predicting no change", "least_change_taken_as_resolved": "26%"}, "mean bond length": {"bar": "missed, with an error in a change of 2.7% among films, against a bar of 2% and 22% for predicting no change", "least_change_taken_as_resolved": "4%"}, "mean coordination number": {"bar": "missed, with an error in a change of 13% (15% among films), against a bar of 10% and 69% for predicting no change", "least_change_taken_as_resolved": "17%"}}}, "atoms_in_the_cell": {"Hf": 32, "Mg": 2, "O": 66}, "density_g_per_cm3": 9.424, "youngs_modulus_gpa": 152.812, "mean_coordination": 6.382, "mean_bond_length_angstrom": 2.099, "formation_energy_ev_per_atom": -3.712, "static_dielectric_constant": 18.69, "refractive_index": 2.093, "tauc_gap_ev": 5.411, "bulk_modulus_gpa": 146.845, "shear_modulus_gpa": 57.597, "electronic_dielectric_constant": 4.256, "hse06_gap_between_levels_at_gamma_ev": 5.188, "failures": [], "structure_from_the_learned_potential": {"cubic_cell_side_angstrom": 10.672, "positions_angstrom": {"Hf": [[3.76, 1.024, 6.064], [6.588, 6.215, 9.8], [8.432, 5.467, 6.236], [3.151, 4.257, 6.781], [5.464, 6.922, 6.631], [3.83, 4.027, 9.851], [9.498, 3.898, 9.641], [5.957, 6.851, 3.343], [8.623, 2.146, 4.644], [8.752, 7.298, 0.96], [1.164, 1.536, 9.456], [6.424, 2.666, 7.459], [9.835, 0.57, 7.227], [3.277, 5.093, 2.305], [3.455, 8.907, 4.141], [3.253, 7.42, 8.958], [1.344, 9.746, 1.123], [1.098, 6.531, 0.589], [1.745, 9.272, 6.835], [6.725, 2.649, 0.302], [4.569, 8.625, 1.061], [4.481, 0.19, 9.298], [1.392, 2.348, 4.059], [9.817, 9.306, 4.093], [0.852, 6.212, 4.374], [9.919, 1.706, 1.504], [3.689, 1.319, 1.643], [7.15, 10.5, 2.454], [0.489, 5.988, 7.816], [5.564, 2.922, 3.822], [8.965, 4.686, 2.739], [6.643, 10.195, 5.799]], "Mg": [[8.329, 8.184, 7.94], [8.804, 9.957, 10.344]], "O": [[6.782, 1.163, 4.092], [10.603, 0.223, 0.19], [4.918, 6.378, 8.663], [7.604, 2.905, 9.123], [1.933, 7.851, 5.038], [5.095, 4.845, 3.157], [5.204, 10.574, 0.763], [1.373, 5.272, 6.16], [10.122, 5.795, 1.544], [10.154, 2.131, 8.472], [8.598, 3.327, 1.051], [4.275, 5.465, 5.854], [3.993, 7.19, 2.646], [6.883, 6.236, 5.131], [9.664, 7.025, 6.898], [5.649, 2.073, 1.965], [0.249, 2.851, 0.092], [2.528, 2.815, 8.83], [3.62, 1.938, 3.615], [3.232, 9.875, 2.292], [1.681, 6.4, 2.517], [7.186, 6.161, 7.737], [2.368, 10.43, 5.209], [5.018, 7.874, 4.866], [7.937, 0.879, 0.733], [10.609, 8.173, 0.47], [2.506, 8.186, 0.265], [7.999, 0.998, 6.313], [8.351, 5.478, 10.332], [0.667, 9.488, 2.874], [0.328, 5.415, 9.767], [10.473, 1.738, 5.388], [2.616, 5.409, 8.41], [10.002, 7.4, 3.942], [7.773, 9.414, 4.357], [3.023, 5.658, 0.289], [2.703, 0.465, 10.56], [3.604, 8.128, 7.149], [10.49, 9.648, 5.963], [9.704, 4.996, 4.63], [4.594, 8.89, 9.634], [8.459, 9.134, 1.709], [10.192, 2.97, 3.132], [4.854, 3.785, 8.009], [2.385, 2.53, 5.918], [5.766, 4.457, 10.627], [5.6, 0.766, 7.532], [9.101, 0.634, 3.164], [3.216, 10.671, 7.721], [5.095, 2.615, 5.754], [4.815, 10.354, 4.998], [1.964, 4.256, 3.68], [1.305, 7.82, 8.31], [1.41, 1.33, 2.228], [7.713, 3.51, 6.165], [7.944, 7.976, 9.9], [8.812, 10.05, 8.394], [3.331, 3.304, 1.12], [5.894, 7.127, 0.783], [7.507, 3.546, 3.552], [9.636, 4.614, 7.754], [4.999, 2.042, 9.986], [5.868, 8.928, 2.664], [0.871, 10.641, 8.137], [6.642, 8.651, 6.986], [7.751, 6.301, 2.485]]}}, "structure_relaxed_by_dft": {"cubic_cell_side_angstrom": 10.63, "positions_angstrom": {"Hf": [[3.725, 0.991, 6.079], [6.565, 6.206, 9.76], [8.406, 5.48, 6.191], [3.137, 4.2, 6.747], [5.42, 6.894, 6.611], [3.825, 4.037, 9.791], [9.469, 3.888, 9.605], [5.931, 6.828, 3.333], [8.59, 2.158, 4.62], [8.699, 7.284, 0.989], [1.161, 1.526, 9.402], [6.438, 2.649, 7.388], [9.795, 0.57, 7.178], [3.263, 5.089, 2.281], [3.427, 8.89, 4.108], [3.233, 7.366, 8.948], [1.352, 9.74, 1.136], [1.082, 6.534, 0.583], [1.712, 9.197, 6.807], [6.697, 2.644, 0.295], [4.564, 8.578, 1.062], [4.485, 0.159, 9.266], [1.398, 2.322, 4.017], [9.759, 9.263, 4.044], [0.849, 6.176, 4.354], [9.882, 1.698, 1.486], [3.713, 1.337, 1.571], [7.093, 10.495, 2.444], [0.497, 5.942, 7.781], [5.521, 2.913, 3.813], [8.928, 4.661, 2.714], [6.607, 10.17, 5.799]], "Mg": [[8.288, 8.149, 7.913], [8.778, 9.909, 10.295]], "O": [[6.747, 1.17, 4.114], [10.56, 0.225, 0.171], [4.878, 6.293, 8.65], [7.557, 2.884, 9.077], [1.922, 7.806, 5.032], [5.076, 4.833, 3.129], [5.236, 10.509, 0.73], [1.382, 5.224, 6.123], [10.076, 5.773, 1.523], [10.117, 2.14, 8.421], [8.561, 3.318, 1.031], [4.282, 5.403, 5.828], [3.958, 7.188, 2.629], [6.855, 6.24, 5.111], [9.652, 7.011, 6.857], [5.671, 2.018, 1.977], [0.265, 2.847, 0.088], [2.537, 2.786, 8.751], [3.603, 1.954, 3.551], [3.255, 9.875, 2.264], [1.663, 6.382, 2.5], [7.164, 6.16, 7.714], [2.345, 10.383, 5.2], [4.965, 7.836, 4.851], [7.911, 0.873, 0.71], [10.55, 8.17, 0.48], [2.498, 8.184, 0.27], [7.939, 1.056, 6.33], [8.315, 5.465, 10.292], [0.724, 9.43, 2.906], [0.331, 5.39, 9.73], [10.434, 1.708, 5.352], [2.594, 5.362, 8.368], [9.945, 7.359, 3.904], [7.733, 9.402, 4.371], [3.021, 5.686, 0.264], [2.695, 0.454, 10.497], [3.586, 8.055, 7.127], [10.428, 9.598, 5.921], [9.673, 4.961, 4.606], [4.602, 8.811, 9.597], [8.435, 9.113, 1.76], [10.164, 2.958, 3.114], [4.862, 3.739, 7.99], [2.361, 2.489, 5.878], [5.747, 4.441, 10.593], [5.572, 0.762, 7.531], [9.051, 0.645, 3.141], [3.201, 10.562, 7.718], [5.046, 2.59, 5.741], [4.784, 10.316, 4.982], [1.965, 4.242, 3.66], [1.292, 7.776, 8.308], [1.388, 1.291, 2.186], [7.672, 3.538, 6.093], [7.897, 7.967, 9.877], [8.758, 10.015, 8.348], [3.306, 3.326, 1.112], [5.919, 7.085, 0.842], [7.466, 3.525, 3.505], [9.587, 4.601, 7.714], [4.899, 2.021, 10.051], [5.839, 8.91, 2.676], [0.862, 10.596, 8.09], [6.592, 8.621, 6.978], [7.731, 6.276, 2.514]]}}, "run_times": ["melt and quench on the learned potential PET-MAD-S 1.6 (with VASP's single points, to correct its pressure), 6 runs (100 atoms): 6,695 to 9,202 s each on 4 vCPUs (AMD EPYC).", "r²SCAN+rVV10 relaxation in VASP, 6 runs (100 atoms): 271 to 795 s each on 16 vCPUs (AMD EPYC, Intel Xeon).", "r²SCAN response to a field in VASP, 4 runs (100 atoms): 1,094 to 3,861 s each on 16 vCPUs (AMD EPYC).", "r²SCAN+rVV10 force constants in VASP, 4 runs (100 atoms): 610 to 1,038 s each on 16 vCPUs (AMD EPYC).", "r²SCAN+rVV10 elastic constants in VASP, 6 runs (100 atoms): 793 to 1,322 s each on 16 vCPUs (AMD EPYC, Intel Xeon).", "HSE06 levels in VASP, 4 runs (100 atoms): 163 to 388 s each on 16 vCPUs (AMD EPYC, Intel Xeon).", "r²SCAN optical spectrum in VASP, 4 runs (100 atoms): 572 to 1,087 s each on 16 vCPUs (AMD EPYC)."]}